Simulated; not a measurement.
{"formula": "TiSn2O4", "space_group": "P4_2/mbc", "property": "point defect", "of": {"defect": "In on Sn's site"}, "method": {"name": "HSE06 supercell at one k-point, with the atoms held where r²SCAN left them after a search in PBEsol, and corrected for its size", "program": "VASP 6.6.1, with our DFT code for the band gap and the permittivities, and pydefect 0.10.1 for the correction", "known_error": "Twenty donors' levels were 0.13 eV from measured ones on average, but the eight deeper than 0.1 eV were 0.3 off and the worst 1.2."}, "notes": ["Charges from +1 to −1 were calculated, in a supercell of 56 atoms whose images lie 10.4 Å apart. There, at one mean-value k-point, away from Γ, VASP relaxed seven defect structures with PBEsol, and then, with r²SCAN, the best at each charge that the defect held. A relaxation stops, often at its first step in the second functional, once it is predicted to gain under 4 meV more in the first or 8 meV in the second, and that gain is counted. One that runs out of steps may have up to 50 meV left. The size correction (after Kumagai and Oba) uses a static permittivity of 22 to over 200 by axis.", "VASP then ran HSE06 on three of the defect's structures and on the perfect cell, with the atoms held. Those are the states that were stable in r²SCAN or might become so, and the hybrid hasn't tested any other charge. The valence-band top is the perfect cell's highest level, moved by r²SCAN's step from its k-point to the true top, and the gap of 2.0 eV is HSE06's by our DFT code. These values leave out spin–orbit coupling, which hardly changes the ground state's gap.", "Only the nearest neighbours are listed, so longer bonds may be left out.", "The remaining notes are on the crystal's structure and ground state.", "The gap in r²SCAN is typically 20 to 30% too narrow, by our tests."], "caution": "Some of these results are doubtful; see the notes after them.", "structure": {"cell": {"a": 8.535, "c": 5.922}, "sites": [["Ti", "4d", 0, 0.5, 0.25], ["Sn", "8h", 0.148, 0.1633, 0], ["O", "8g", 0.3366, 0.8366, 0.25], ["O", "8h", 0.0979, 0.6191, 0]], "relaxed_in": "r²SCAN", "starting_structure": "a calculated one from the Materials Project"}, "values": {"host_band_gap_eV": 1.96, "stable_charges": [1, 0, -1], "transition_levels": [{"charges": "+1/0", "above_valence_band_eV": 0.82, "below_conduction_band_eV": 1.14}, {"charges": "0/-1", "above_valence_band_eV": 0.86, "below_conduction_band_eV": 1.1}]}, "ground_state": {"method": "r²SCAN", "program": "our DFT code", "energy_above_hull_meV_per_atom": 23, "magnetic_order": "none"}, "notes_on_the_results": {"notes": ["As the Fermi level rises through the gap, the defect's charge goes from +1 to 0, then −1. (+1/0) lies 0.82 eV above the valence-band top and 1.14 eV below the conduction-band bottom. (0/−1) lies 0.86 eV above the valence-band top and 1.10 eV below the conduction-band bottom.", "Counting from the valence-band top, the study from r²SCAN's energies, in the same gap, has (+1/0) at 0.75 eV; (0/−1) at 0.85 eV.", "At a charge of −1, it has 3 O at 2.26 to 2.40 Å, where Sn had 3 O at 2.10 to 2.20 Å. At a charge of 0, with one unpaired electron and 43% of the atoms' spin on one In, it has 3 O at 2.12 to 2.23 Å, where Sn had 3 O at 2.10 to 2.20 Å. At a charge of +1, it has 3 O at 2.07 to 2.17 Å, where Sn had 3 O at 2.10 to 2.20 Å.", "The charge 0 is stable by only 0.02 eV, which is within this method's error, so it may not be stable at all."]}, "run_times": {"this_property": ["Our DFT code, r²SCAN single point (28 atoms, 24 k-points): 16 s on 4 vCPUs (Intel Xeon 6975P-C).", "Our DFT code, HSE06 single point with band energies (28 atoms, 54 k-points, bands at 1 k-point): 4.2 min on 16 vCPUs (AMD EPYC).", "Our DFT code, r²SCAN single point with band energies (28 atoms, 54 k-points, bands at 4 k-points): 20 s on 4 vCPUs (AMD EPYC).", "Our DFT code, r²SCAN DFPT Γ-point phonons, permittivity and Born charges with their ground state (28 atoms, 54 k-points, further k-points of its own for the field's response): 3.7 min on 16 vCPUs (AMD EPYC).", "Our DFT code, r²SCAN DFPT Γ-point phonons with their ground state (28 atoms, 192 k-points): 12 min on 16 vCPUs (Intel Xeon).", "pydefect, finite-size charge corrections, 9 runs: 2 to 3 s each on 4 vCPUs (AMD EPYC), summing to 22 s.", "Its runs, timed or not, include those on the perfect crystal, and the semilocal search for the defect's structures."]}}